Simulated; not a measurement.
{"formula": "MgIn4Sn3", "space_group": "Immm", "property": "electric field gradients and quadrupole couplings", "method": {"name": "r²SCAN", "program": "dft", "known_error": "In our tests on 74 crystals, 83 quadrupole couplings of various elements lay typically 10% from the measured ones, and within 25% four times in five, though small ones can be far off."}, "notes": ["The gradients are for atoms at rest. Vzz is the tensor's principal value of largest size. A coupling is the size of eQVzz/h, for the isotope's tabulated quadrupole moment Q (Stone, IAEA, INDC(NDS)-0833, 2021). A site's number counts its element's sites in the structure's order.", "Spin–orbit coupling is left out, which can move the gradients at and beside In and Sn. In our tests it moved some heavy elements' by next to nothing, and Bi's in Bi₂Se₃ by over half.", "The remaining notes are on the crystal's structure and ground state.", "r²SCAN puts grey tin, the reference for Sn, about 0.1 eV per atom too far below white tin, the metal (against the real difference in Mehl et al., arXiv:2010.07168). So a metal's formation energy can be about 0.1 eV too high for each Sn atom, as our fit to measured intermetallics also finds, with a wide scatter. That changes its energy above the hull only where elemental Sn is a competing phase."], "caution": "Some of these results are doubtful; see the notes after them.", "structure": {"cell": {"a": 3.234, "b": 5.075, "c": 25.752}, "sites": [["Mg", "2a", 0, 0, 0], ["In", "4j", 0.5, 0, 0.1013], ["In", "4j", 0.5, 0, 0.2233], ["Sn", "2c", 0.5, 0.5, 0], ["Sn", "4j", 0.5, 0, 0.3465]], "relaxed_in": "r²SCAN", "starting_structure": "a calculated one from the Alexandria database"}, "values": {"sites": {"Mg": {"Vzz_1e21_V_per_m2": 0.35, "asymmetry": 0.2, "isotope": "25Mg", "quadrupole_coupling_size_MHz": 1.67, "highest_NQR_line_MHz": 0.499}, "In1": {"Vzz_1e21_V_per_m2": 5.66, "asymmetry": 0.58, "Vzz_axis": "along b", "isotope": "115In", "quadrupole_coupling_size_MHz": 106, "highest_NQR_line_MHz": 17.1}, "In2": {"Vzz_1e21_V_per_m2": -4.46, "asymmetry": 0.97, "Vzz_axis": "along c (along its bonds to In and Sn)", "isotope": "115In", "quadrupole_coupling_size_MHz": 83.2, "highest_NQR_line_MHz": 12.8}, "Sn1": {"Vzz_1e21_V_per_m2": 16.5, "asymmetry": 0.97}, "Sn2": {"Vzz_1e21_V_per_m2": 1.8, "asymmetry": 0.43}}}, "ground_state": {"method": "r²SCAN", "program": "dft", "energy_above_hull_meV_per_atom": 122, "magnetic_order": "none"}, "notes_on_the_results": {"notes": ["By Löwdin's projections, In1's p orbital along the axis of Vzz holds 0.60 electrons, and the two across it 0.72 each on average; In2's p orbital along the axis of Vzz holds 0.61 electrons, and the two across it 0.56 each on average. These counts move charge from anions to cations, so they compare only between sites with like neighbours, and to about 0.03 electron. In our tests an imbalance of under 0.2 electron followed the gradient poorly.", "At Mg, Sn1 and Sn2, a coarser mesh of k-points may change the gradient by up to a quarter, or by 0.04 × 10²¹ V/m² where it is small.", "Where the asymmetry is near 1, Vzz's sign and axis say little."]}, "run_times": {"this_property": ["r²SCAN single point with electric field gradients, 2 runs (8 atoms): 16 s (1,280 k-points) and 17 s (2,352 k-points) on 16 vCPUs (AMD EPYC).", "r²SCAN single point (8 atoms, 480 k-points): 34 s on 4 vCPUs (AMD EPYC).", "Together these used 11 vCPU-minutes."]}}